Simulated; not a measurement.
{"material": "CaSnO₃/K₀.₅Ag₀.₅SbO₃ on SrTiO₃(001)", "family": "junctions of perovskite oxides", "design": {"substrate": "SrTiO3", "face": "001", "first": "CaSnO3", "second": "K0.5Ag0.5SbO3"}, "junction": "CaSnO₃/K₀.₅Ag₀.₅SbO₃ on SrTiO₃(001)", "structure": "perovskite", "substrate": "SrTiO₃", "face": "(001)", "method": {"program": "dft", "version": "0.2.0 for most permittivities and relaxations of superlattices", "settings": "PAW at 520 eV. Each layer is relaxed in r²SCAN as a strained bulk crystal. Its band edges are those of a dielectric-dependent hybrid, which is PBE0 with its share of exact exchange set once to the inverse of the layer's electronic permittivity in r²SCAN. r²SCAN adds the shifts from a finer k-mesh and from spin–orbit coupling. The potentials at the atoms of an r²SCAN superlattice line up the two layers, whose middles are held while the interfaces relax, and the barriers are the mean of its two interfaces'."}, "check_against_measurements": {"summary": "The barrier for holes was compared with five measured junctions (Schafranek et al., 2011; Treske et al., 2015; Baniecki et al., 2017; Kim et al., 2019; Hoffmann et al., 2026), which are too few for a verdict. Two of the five are photoemission values that their authors think 0.3 and 0.4 eV too small, and two more junctions were left out since laboratories disagree. Its mean error was 0.58 eV in a value, more than the measured values' mean size of 0.34 eV, and 0.43 eV in a change between two junctions, which beats predicting no change (0.73 eV) only through one of the five. Two barriers calculated as 1.1 eV were measured as 0.16 and 0.30 eV, and one calculated as −0.54 eV as 0.15 eV. HSE06, which hadn't been chosen beforehand, did better on the same five, with 0.37 eV in a value and 0.16 eV in a change. The barrier for electrons did worse than predicting no change, with a mean error of 1.2 eV on six junctions, whose values were derived from valence offsets and gaps, or from tunnelling fits that their authors call underestimates (Kim et al., 2017 and 2019; Cho et al., 2021). Alloys and the gaps are unchecked.", "properties": {"barrier for holes": {"bar": "missed, with too few cases, an error in a change of 0.43 eV, against a bar of 0.35 and 0.73 for predicting no change, and an error in a value of 0.58 eV, against a bar of 0.17", "least_change_taken_as_resolved": "0.75 eV"}}, "failed": {"barrier for electrons": "an error in a change of 0.83 eV, against a bar of 0.13 and 0.27 for predicting no change"}}, "warnings": "An alloy is one small ordered cell, the interfaces are undoped, and the atoms don't vibrate. Whether a layer could be grown, or would relax its strain, separate or take another structure, is untested. Each bulk layer keeps a centre of inversion, so a ferroelectric is calculated unpolarised. The superlattice's free planes can polarise. In five junctions with a titanate, barring their moves in the plane changed the r²SCAN line-up by up to 0.05 eV. Relaxed in the DFT code's r²SCAN, eleven alloys' lattice constants lay from 0.1% below to 0.8% above the interpolated ones, so an alloy's strains can be out by that much. Two B cations in equal amounts are in rock-salt order, whose gap may be far from a random alloy's. The layers share an AO plane at one interface and a BO₂ plane at the other, and the barriers are the mean of the two. Those planes leave no charge even where the cations' valences differ, so any electron gas is left out.", "definitions": "The barrier for electrons is the second layer's conduction edge less the first's, and that for holes is the first's valence edge less the second's. Of the four methods, the last is the result, and the only one that the check against measurements speaks of. The substrate only sets the lattice in the plane. Strain is positive under tension, against a lattice that in an alloy is interpolated linearly between calculated ones.", "barriers_from_the_first_layer_into_the_second_eV": {"r²SCAN": {"electrons": -2.417, "holes": -0.784}, "HSE06": {"electrons": -2.695, "holes": -0.665}, "dielectric-dependent hybrid": {"electrons": -2.824, "holes": -1.155}, "that hybrid with spin–orbit coupling": {"electrons": -2.817, "holes": -1.206}}, "calculated_alignment": "straddling (type I)", "layers": [{"material": "CaSnO₃", "is_an_ordered_model_of_an_alloy": false, "strains_along_the_cell_vectors_in_the_plane_percent": [-1.23, -1.23], "principal_strains_in_the_plane_percent": [-1.23, -1.23], "strain_along_the_growth_percent": 0.82, "mean_bonds_A": {"Sn–O": 2.053}, "mean_B_O_B_angles_degrees": {"in the plane": 146.3, "across the plane": 147.1}, "electronic_permittivity_r2scan": 3.89, "share_of_exact_exchange": 0.257, "orbitals_of_the_edges_r2scan": {"valence": {"O 2p": 0.989, "Sn 4d": 0.005, "Ca 3p": 0.006}, "conduction": {"O 2s": 0.253, "O 2p": 0.213, "Sn 5s": 0.388, "Ca 3s": 0.007, "Ca 4s": 0.139}}, "gap_eV": {"r²SCAN": 3.435, "HSE06": 4.385, "dielectric-dependent hybrid": 5.185, "that hybrid with spin–orbit coupling": 5.189}, "structure_before_relaxing_A": {"symbols": ["O", "O", "O", "O", "O", "O", "O", "O", "O", "O", "O", "O", "Sn", "Sn", "Sn", "Sn", "Ca", "Ca", "Ca", "Ca"], "cell": [[5.524, 0.0, 0.0], [0.0, 5.524, 0.0], [0.0, 0.0, 7.968127]], "positions": [[1.2429, 1.5191, -0.199221], [4.0049, 1.2429, 0.199221], [1.5191, 4.2811, -0.199221], [4.2811, 4.0049, 0.199221], [0.276176, 0.0, 1.992032], [2.485824, 2.762, 1.992032], [1.2429, 1.5191, 4.183284], [4.0049, 1.2429, 3.784843], [1.5191, 4.2811, 4.183284], [4.2811, 4.0049, 3.784843], [-0.276176, 0.0, 5.976095], [3.038176, 2.762, 5.976095], [0.0, 0.0, 0.0], [2.762, 2.762, 0.0], [0.0, 0.0, 3.984064], [2.762, 2.762, 3.984064], [2.762, 0.0, 1.992032], [0.0, 2.762, 1.992032], [2.762, 0.0, 5.976095], [0.0, 2.762, 5.976095]]}, "structure_after_relaxing_A": {"symbols": ["O", "O", "O", "O", "O", "O", "O", "O", "O", "O", "O", "O", "Sn", "Sn", "Sn", "Sn", "Ca", "Ca", "Ca", "Ca"], "cell": [[5.524, 0.0, 0.0], [0.0, 5.524, 0.0], [0.0, 0.0, 7.974237]], "positions": [[1.088994, 1.664017, 7.544875], [3.850994, 1.097983, 0.429362], [1.673006, 4.426017, 7.544875], [4.435006, 3.859983, 0.429362], [0.55669, 0.193987, 1.993559], [2.20531, 2.955987, 1.993559], [1.088994, 1.664017, 4.41648], [3.850994, 1.097983, 3.557757], [1.673006, 4.426017, 4.41648], [4.435006, 3.859983, 3.557757], [4.96731, -0.193987, 5.980678], [3.31869, 2.568013, 5.980678], [0.0, 0.0, 0.0], [2.762, 2.762, 0.0], [0.0, 0.0, 3.987119], [2.762, 2.762, 3.987119], [2.826311, -0.269662, 1.993559], [-0.064311, 2.492338, 1.993559], [2.697689, 0.269662, 5.980678], [0.064311, 3.031662, 5.980678]]}}, {"material": "K₀.₅Ag₀.₅SbO₃", "is_an_ordered_model_of_an_alloy": true, "strains_along_the_cell_vectors_in_the_plane_percent": [-0.72, -0.72], "principal_strains_in_the_plane_percent": [-0.72, -0.72], "strain_along_the_growth_percent": 0.68, "mean_bonds_A": {"Sb–O": 1.99}, "mean_B_O_B_angles_degrees": {"in the plane": 161.0, "across the plane": 161.2}, "electronic_permittivity_r2scan": 5.4, "share_of_exact_exchange": 0.185, "orbitals_of_the_edges_r2scan": {"valence": {"O 2p": 0.385, "Ag 4d": 0.606}, "conduction": {"O 2s": 0.141, "O 2p": 0.477, "Sb 5s": 0.244, "K 4s": 0.026, "Ag 5s": 0.036, "Ag 4d": 0.074}}, "gap_eV": {"r²SCAN": 0.233, "HSE06": 1.025, "dielectric-dependent hybrid": 1.206, "that hybrid with spin–orbit coupling": 1.165}, "structure_before_relaxing_A": {"symbols": ["O", "O", "O", "O", "O", "O", "O", "O", "O", "O", "O", "O", "Sb", "Sb", "Sb", "Sb", "K", "Ag", "K", "Ag"], "cell": [[5.524, 0.0, 0.0], [0.0, 5.524, 0.0], [0.0, 0.0, 7.902135]], "positions": [[1.2429, 1.5191, -0.197571], [4.0049, 1.2429, 0.197571], [1.5191, 4.2811, -0.197571], [4.2811, 4.0049, 0.197571], [0.276176, 0.0, 1.975534], [2.485824, 2.762, 1.975534], [1.2429, 1.5191, 4.148638], [4.0049, 1.2429, 3.753497], [1.5191, 4.2811, 4.148638], [4.2811, 4.0049, 3.753497], [-0.276176, 0.0, 5.926601], [3.038176, 2.762, 5.926601], [0.0, 0.0, 0.0], [2.762, 2.762, 0.0], [0.0, 0.0, 3.951067], [2.762, 2.762, 3.951067], [2.762, 0.0, 1.975534], [0.0, 2.762, 1.975534], [2.762, 0.0, 5.926601], [0.0, 2.762, 5.926601]]}, "structure_after_relaxing_A": {"symbols": ["O", "O", "O", "O", "O", "O", "O", "O", "O", "O", "O", "O", "Sb", "Sb", "Sb", "Sb", "K", "Ag", "K", "Ag"], "cell": [[5.524, 0.0, 0.0], [0.0, 5.524, 0.0], [0.0, 0.0, 7.92174]], "positions": [[1.207952, 1.553933, 7.597639], [3.967414, 1.205408, 0.000105], [1.556586, 4.318592, 7.921635], [4.316048, 3.970067, 0.324101], [0.155321, 0.288521, 1.980435], [2.473607, 2.607312, 1.980435], [1.207952, 1.553933, 4.284971], [3.967414, 1.205408, 3.960765], [1.556586, 4.318592, 3.960975], [4.316048, 3.970067, 3.636769], [5.368679, -0.288521, 5.941305], [3.050393, 2.916688, 5.941305], [0.0, 0.0, -0.0], [2.762, 2.762, -0.0], [0.0, 0.0, 3.96087], [2.762, 2.762, 3.96087], [2.800369, -0.038326, 1.980435], [0.030303, 2.732114, 1.980435], [2.723631, 0.038326, 5.941305], [-0.030303, 2.791886, 5.941305]]}}], "superlattice": {"thicknesses_A": {"CaSnO₃": 21.9, "K₀.₅Ag₀.₅SbO₃": 25.7}, "atoms_held": [1, 3, 6, 8, 11, 14, 17, 20, 23, 26, 29, 31, 34, 36, 39, 42, 45, 48, 51, 53, 56, 59, 63, 66, 70, 73, 76, 79, 82, 85, 89, 92, 95, 98, 102, 105, 108, 111, 115, 118], "structure_before_relaxing_A": {"symbols": ["O", "O", "O", "O", "O", "O", "O", "O", "O", "O", "O", "O", "O", "O", "O", "O", "O", "O", "O", "O", "O", "O", "O", "O", "O", "O", "O", "O", "O", "O", "O", "O", "O", "Sn", "Sn", "Sn", "Sn", "Sn", "Sn", "Sn", "Sn", "Sn", "Sn", "Sn", "Ca", "Ca", "Ca", "Ca", "Ca", "Ca", "Ca", "Ca", "Ca", "Ca", "Ca", "O", "O", "O", "O", "O", "O", "O", "O", "O", "O", "O", "O", "O", "O", "O", "O", "O", "O", "O", "O", "O", "O", "O", "O", "O", "O", "O", "O", "O", "O", "O", "O", "O", "O", "O", "O", "O", "O", "O", "Sb", "Sb", "Sb", "Sb", "Sb", "Sb", "Sb", "Sb", "Sb", "Sb", "Sb", "Sb", "Sb", "K", "K", "K", "Ag", "Ag", "Ag", "K", "K", "K", "K", "Ag", "Ag", "Ag"], "cell": [[5.524, 0.0, 0.0], [0.0, 5.524, 0.0], [0.0, 0.0, 47.674807]], "positions": [[1.088994, 1.664017, 47.245445], [1.088994, 1.664017, 7.544875], [1.088994, 1.664017, 15.519112], [3.850994, 1.097983, 8.403599], [3.850994, 1.097983, 16.377836], [1.673006, 4.426017, 47.245445], [1.673006, 4.426017, 7.544875], [1.673006, 4.426017, 15.519112], [4.435006, 3.859983, 8.403599], [4.435006, 3.859983, 16.377836], [0.55669, 0.193987, 1.993559], [0.55669, 0.193987, 9.967796], [0.55669, 0.193987, 17.942033], [2.20531, 2.955987, 1.993559], [2.20531, 2.955987, 9.967796], [2.20531, 2.955987, 17.942033], [1.088994, 1.664017, 4.41648], [1.088994, 1.664017, 12.390717], [1.088994, 1.664017, 20.364954], [3.850994, 1.097983, 3.557757], [3.850994, 1.097983, 11.531994], [3.850994, 1.097983, 19.506231], [1.673006, 4.426017, 4.41648], [1.673006, 4.426017, 12.390717], [1.673006, 4.426017, 20.364954], [4.435006, 3.859983, 3.557757], [4.435006, 3.859983, 11.531994], [4.435006, 3.859983, 19.506231], [4.96731, 5.330013, 5.980678], [4.96731, 5.330013, 13.954915], [3.31869, 2.568013, 5.980678], [3.31869, 2.568013, 13.954915], [3.31869, 2.568013, 21.929152], [0.0, 0.0, -0.0], [0.0, 0.0, 7.974237], [0.0, 0.0, 15.948474], [2.762, 2.762, 7.974237], [2.762, 2.762, 15.948474], [0.0, 0.0, 3.987119], [0.0, 0.0, 11.961356], [0.0, 0.0, 19.935593], [2.762, 2.762, 3.987119], [2.762, 2.762, 11.961356], [2.762, 2.762, 19.935593], [2.826311, 5.254338, 1.993559], [2.826311, 5.254338, 9.967796], [2.826311, 5.254338, 17.942033], [5.459689, 2.492338, 1.993559], [5.459689, 2.492338, 9.967796], [5.459689, 2.492338, 17.942033], [2.697689, 0.269662, 5.980678], [2.697689, 0.269662, 13.954915], [0.064311, 3.031662, 5.980678], [0.064311, 3.031662, 13.954915], [0.064311, 3.031662, 21.929152], [1.207952, 1.553933, 23.585486], [1.207952, 1.553933, 31.507226], [1.207952, 1.553933, 39.428966], [3.967414, 1.205408, 23.909692], [3.967414, 1.205408, 31.831432], [3.967414, 1.205408, 39.753172], [3.967414, 1.205408, 0.000105], [1.556586, 4.318592, 23.909482], [1.556586, 4.318592, 31.831222], [1.556586, 4.318592, 39.752962], [4.316048, 3.970067, 24.233688], [4.316048, 3.970067, 32.155428], [4.316048, 3.970067, 40.077168], [4.316048, 3.970067, 0.324101], [0.155321, 0.288521, 25.890022], [0.155321, 0.288521, 33.811762], [0.155321, 0.288521, 41.733502], [2.473607, 2.607312, 25.890022], [2.473607, 2.607312, 33.811762], [2.473607, 2.607312, 41.733502], [1.207952, 1.553933, 28.194558], [1.207952, 1.553933, 36.116298], [1.207952, 1.553933, 44.038038], [3.967414, 1.205408, 27.870352], [3.967414, 1.205408, 35.792092], [3.967414, 1.205408, 43.713832], [1.556586, 4.318592, 27.870562], [1.556586, 4.318592, 35.792302], [1.556586, 4.318592, 43.714042], [4.316048, 3.970067, 27.546356], [4.316048, 3.970067, 35.468096], [4.316048, 3.970067, 43.389836], [5.368679, 5.235479, 21.929152], [5.368679, 5.235479, 29.850892], [5.368679, 5.235479, 37.772632], [5.368679, 5.235479, 45.694372], [3.050393, 2.916688, 29.850892], [3.050393, 2.916688, 37.772632], [3.050393, 2.916688, 45.694372], [0.0, 0.0, 23.909587], [0.0, 0.0, 31.831327], [0.0, 0.0, 39.753067], [2.762, 2.762, 23.909587], [2.762, 2.762, 31.831327], [2.762, 2.762, 39.753067], [2.762, 2.762, 0.0], [0.0, 0.0, 27.870457], [0.0, 0.0, 35.792197], [0.0, 0.0, 43.713937], [2.762, 2.762, 27.870457], [2.762, 2.762, 35.792197], [2.762, 2.762, 43.713937], [2.800369, 5.485674, 25.890022], [2.800369, 5.485674, 33.811762], [2.800369, 5.485674, 41.733502], [0.030303, 2.732114, 25.890022], [0.030303, 2.732114, 33.811762], [0.030303, 2.732114, 41.733502], [2.723631, 0.038326, 21.929152], [2.723631, 0.038326, 29.850892], [2.723631, 0.038326, 37.772632], [2.723631, 0.038326, 45.694372], [5.493697, 2.791886, 29.850892], [5.493697, 2.791886, 37.772632], [5.493697, 2.791886, 45.694372]]}, "structure_after_relaxing_A": {"symbols": ["O", "O", "O", "O", "O", "O", "O", "O", "O", "O", "O", "O", "O", "O", "O", "O", "O", "O", "O", "O", "O", "O", "O", "O", "O", "O", "O", "O", "O", "O", "O", "O", "O", "Sn", "Sn", "Sn", "Sn", "Sn", "Sn", "Sn", "Sn", "Sn", "Sn", "Sn", "Ca", "Ca", "Ca", "Ca", "Ca", "Ca", "Ca", "Ca", "Ca", "Ca", "Ca", "O", "O", "O", "O", "O", "O", "O", "O", "O", "O", "O", "O", "O", "O", "O", "O", "O", "O", "O", "O", "O", "O", "O", "O", "O", "O", "O", "O", "O", "O", "O", "O", "O", "O", "O", "O", "O", "O", "O", "Sb", "Sb", "Sb", "Sb", "Sb", "Sb", "Sb", "Sb", "Sb", "Sb", "Sb", "Sb", "Sb", "K", "K", "K", "Ag", "Ag", "Ag", "K", "K", "K", "K", "Ag", "Ag", "Ag"], "cell": [[5.524, 0.0, 0.0], [0.0, 5.524, 0.0], [0.0, 0.0, 47.674807]], "positions": [[1.076755, 1.747643, 47.428774], [1.088994, 1.664017, 7.544875], [1.088924, 1.6587, 15.492217], [3.850994, 1.097983, 8.403599], [3.82893, 1.081218, 16.361299], [1.699129, 4.4439, 47.648479], [1.673006, 4.426017, 7.544875], [1.666325, 4.424794, 15.521844], [4.435006, 3.859983, 8.403599], [4.434574, 3.858162, 16.388946], [0.454636, 0.212813, 1.997629], [0.55669, 0.193987, 9.967796], [0.519103, 0.217566, 17.922694], [2.271534, 2.854849, 1.982954], [2.20531, 2.955987, 9.967796], [2.226824, 2.918409, 17.913643], [1.081594, 1.670569, 4.408136], [1.088994, 1.664017, 12.390717], [1.001134, 1.724439, 20.290482], [3.817441, 1.072879, 3.601484], [3.850994, 1.097983, 11.531994], [3.858078, 1.12891, 19.533228], [1.68261, 4.437611, 4.355792], [1.673006, 4.426017, 12.390717], [1.591191, 4.375502, 20.148666], [4.447382, 3.836884, 3.577525], [4.435006, 3.859983, 11.531994], [4.383423, 3.880882, 19.616976], [4.972041, 5.324647, 5.982455], [4.96731, 5.330013, 13.954915], [3.314123, 2.571083, 5.987596], [3.31869, 2.568013, 13.954915], [3.177069, 2.821942, 22.007289], [-0.000212, -0.003329, -0.019686], [0.0, 0.0, 7.974237], [-0.011045, 0.008788, 15.941278], [2.762, 2.762, 7.974237], [2.761538, 2.757593, 15.938669], [-0.02183, 0.004971, 3.993094], [0.0, 0.0, 11.961356], [0.001128, 0.013535, 19.912733], [2.772368, 2.757151, 4.003968], [2.762, 2.762, 11.961356], [2.71013, 2.743768, 19.918545], [2.768494, 5.291392, 1.998059], [2.826311, 5.254338, 9.967796], [2.792208, 5.252679, 17.950382], [5.471144, 2.5272, 1.962141], [5.459689, 2.492338, 9.967796], [5.457659, 2.53215, 17.985423], [2.693454, 0.264931, 5.974036], [2.697689, 0.269662, 13.954915], [0.059987, 3.027309, 5.985177], [0.064311, 3.031662, 13.954915], [0.025139, 2.998731, 21.909414], [1.190985, 1.604054, 23.592016], [1.207952, 1.553933, 31.507226], [1.209773, 1.553623, 39.421743], [3.975186, 1.212834, 24.040588], [3.967414, 1.205408, 31.831432], [3.970383, 1.209816, 39.756466], [3.868856, 1.222888, 0.382034], [1.534971, 4.286995, 23.771629], [1.556586, 4.318592, 31.831222], [1.555974, 4.31996, 39.737721], [4.38096, 3.936923, 24.22687], [4.316048, 3.970067, 32.155428], [4.315207, 3.973788, 40.070834], [4.285996, 3.950837, 0.473838], [0.215026, 0.248834, 25.910103], [0.155321, 0.288521, 33.811762], [0.174029, 0.278706, 41.72775], [2.443411, 2.650397, 25.904317], [2.473607, 2.607312, 33.811762], [2.458947, 2.626222, 41.725825], [1.211763, 1.552297, 28.206816], [1.207952, 1.553933, 36.116298], [1.216446, 1.572664, 44.025283], [3.9707, 1.203902, 27.841178], [3.967414, 1.205408, 35.792092], [3.97011, 1.219293, 43.661543], [1.561056, 4.31715, 27.909902], [1.556586, 4.318592, 35.792302], [1.579081, 4.334807, 43.754321], [4.317198, 3.972789, 27.555911], [4.316048, 3.970067, 35.468096], [4.325921, 3.973137, 43.365707], [5.282896, 5.342209, 22.023137], [5.360252, 5.243249, 29.855105], [5.368679, 5.235479, 37.772632], [5.318764, 5.287094, 45.646504], [3.063962, 2.909263, 29.853021], [3.050393, 2.916688, 37.772632], [3.112608, 2.864981, 45.707827], [0.006639, 0.033368, 23.944177], [0.0, 0.0, 31.831327], [0.001415, 0.001257, 39.751797], [2.792528, 2.767078, 23.935435], [2.762, 2.762, 31.831327], [2.760734, 2.764663, 39.753329], [2.721599, 2.791967, 0.002658], [0.006361, -0.002675, 27.885525], [0.0, 0.0, 35.792197], [0.00342, 0.011215, 43.706395], [2.764022, 2.761654, 27.882436], [2.762, 2.762, 35.792197], [2.775113, 2.774351, 43.706336], [2.797505, 5.455691, 25.896442], [2.800369, 5.485674, 33.811762], [2.797962, 5.486893, 41.727078], [0.033195, 2.726412, 25.932179], [0.030303, 2.732114, 33.811762], [0.031338, 2.731816, 41.723494], [2.743024, 0.126592, 21.900935], [2.73038, 0.041681, 29.858354], [2.723631, 0.038326, 37.772632], [2.734623, 0.108204, 45.699531], [5.498105, 2.793612, 29.863905], [5.493697, 2.791886, 37.772632], [5.508927, 2.836894, 45.660406]]}}, "run_times": ["r²SCAN relaxation of a strained layer in the DFT code, 4 runs (20 atoms): 25 to 49 s each on 16 vCPUs (AMD EPYC, Intel Xeon).", "r²SCAN bands and permittivity of a strained layer in the DFT code, 2 runs (20 atoms): 135 to 197 s each on 16 vCPUs (Intel Xeon).", "r²SCAN, HSE06, dielectric-dependent hybrid and spin–orbit levels of a strained layer in the DFT code, 2 runs (20 atoms): 98 to 182 s each on 16 vCPUs (AMD EPYC, Intel Xeon).", "r²SCAN relaxation of the superlattice (120 atoms): 248 s on 16 vCPUs (Intel Xeon)."]}